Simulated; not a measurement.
{"formula": "SiC", "crystal": "3C-SiC", "space_group": "F-43m", "property": "how much a point defect lowers the lattice thermal conductivity", "of": {"defect": "B between the atoms", "charge": 3, "unpaired_electrons": 0, "masses_amu": {"B": 10.8}, "1e20_per_cm3_as_percent_of_the_atoms": 0.1}, "series": ["Defects between the atoms in 3C-SiC, at a charge of +3, as scatterers of heat", "B between the atoms in 3C-SiC, at each charge, as a scatterer of heat", "B between the atoms in different crystals, at a charge of +3, as a scatterer of heat"], "method": {"programs": "VASP 6.6.1 for the forces, phono3py 4.13 for three-phonon scattering and the Boltzmann equation, FourPhonon 1.3 for four-phonon scattering, and our own scripts for the sum over the three lowest branches, isotope scattering (by Tamura's formula), relaxations, force constants and T-matrix", "steps": ["The defect's spin and starting structure were taken from a separate search of ours in VASP, among several structures. By that search's energies in r²SCAN, set against HSE06's band edges, this is its stable charge for Fermi levels from 0 to 1.39 eV above the valence-band top, in a gap of 2.23 eV.", "It was relaxed in r²SCAN in supercells of 64 and 216 sites, and from r²SCAN's structure in HSE06 and in PBEsol in 64, each at that method's own lattice constants, in a uniform background charge. Since one k-point can distort a defect in the small supercell, r²SCAN relaxed it there with 4 symmetric ones, and the force that one alone then leaves was taken out of the other two methods' relaxations. Its distances and stretching constants are given for the large supercell in r²SCAN, and for the small one in the other two.", "In each of those, force constants were calculated for the guest and its first neighbours, and for any far-moved or spin-bearing atoms and their neighbours, by moves of ±0.02 Å, with symmetry used for equivalent atoms. HSE06 and PBEsol take the change from the small supercell to the large one from r²SCAN. Further out, to about 8 Å, the change in the force constants comes from the defect's strain and the pure crystal's third-order constants.", "Each phonon's rate of scattering is the T-matrix's, which holds to all orders for one defect in an endless crystal (after Mingo and others, 2010). It's averaged over the defect's orientations, multiplied by the concentration, and added to the phonon's other rates. A rate that is given for a frequency is a weighted mean over the phonons within about 12% of it, each scaled to it as the fourth power (or within about 20% and as the square, for the pure crystal's). So near a sharp resonance it can be far from the rate at that very frequency. Mass and bonds interfere, so their separate parts don't add up to the whole. A resonance here is a frequency at which one scattering channel's phase shift rises through an odd multiple of π/2, where that channel scatters as strongly as it can. It may be sharp or very broad, and is counted only if the shift goes on by at least 0.1π before it falls back. The shifts are found with the crystal's spectrum smoothed over about 0.2% of its highest frequency, so a resonance that needs a sharper feature of that spectrum, such as a flat band's edge, isn't counted. In 200 tests on coarser grids of frequencies and wavevectors, 96% gave the same result within 3%. In the others the lowest resonance moved by up to 60%, or was found on only one grid.", "The pure crystal was relaxed in each method, at 0 K and with no thermal expansion. HSE06's was relaxed in r²SCAN with the hybrid's change in the forces and stress added, as found in a supercell of 64 atoms.", "Its harmonic force constants come from moving each atom by ±0.02 Å, in r²SCAN in a supercell of 216 atoms. HSE06's and PBEsol's are those, plus the method's own difference from r²SCAN in 64 atoms. Each supercell has one k-point, away from Γ, and a cutoff of 420 eV. The dipoles' long-range part has VASP's Born charges in PBEsol, and the electronic permittivity in r²SCAN from our DFT code. It's multiplied by 1.02 in HSE06 and 0.92 in PBEsol, as fitted to their distant force constants.", "Its third- and fourth-order constants were fitted to the forces in small, randomly shaken supercells, in r²SCAN and in PBEsol. HSE06 has no fit of its own. It takes r²SCAN's, with the third order multiplied by 1.02, the ratio of the two methods' cubic forces in one shaken supercell.", "The conductivity is the lattice's alone, with three-phonon, four-phonon and natural isotope scattering, and is a mean over directions unless one is named. Relaxation times were summed over a mesh of 29,791 wavevectors, except in the three lowest branches, which our own script summed over 6,000 distinct ones that crowd towards Γ. There the three- and four-phonon rates are interpolated, with the three-phonon ones near Γ calculated on meshes two and four times as fine. For longer waves than were calculated, both are taken to fall as the square of the frequency. What the full solution of the Boltzmann equation adds to the relaxation times' result was taken from a mesh of 9,261 wavevectors, and the tunnelling between branches was added."], "known_error": "This method missed our pass mark against measurements at 300 K. For 11 impurities that give few free carriers, r²SCAN's added thermal resistivity is typically off by a factor of 1.6, either way, where the mark was 1.5. The worst three are off by 2.5 to 3, and the conductivity itself typically by 22%. Of 21 pairs of their samples that differ clearly, 15 are in the right order. A twelfth impurity gave no result. No interstitial is in that check. It's much worse for dopants that give free carriers. For five in Si, 3C-SiC and GaN, the measured added resistivity is typically four times r²SCAN's, and can be far more, probably because the carriers' own scattering is left out. So these values aren't those of a crystal with that many free carriers. The change in the force constants is cut off beyond the nearest atoms, in every method alike. Against r²SCAN's own forces for a frozen sound wave, on ten dopants, that put the bonds' part of the scattering off by about 10% in the middle of the acoustic band, and by a typical factor of 1.5 (2.7 at worst) at the lowest frequencies tested, either way. Against published calculations of 12 defects, r²SCAN's added resistivity is within 40% for nine. For three shallow dopants it's about two to four times smaller than theirs, which we haven't explained."}, "results": {"r²SCAN": {"mean_conductivity_at_300_K_without_free_carriers_W_per_m_K": {"pure": 477, "1e17 per cm³": 477, "1e18 per cm³": 472, "1e19 per cm³": 437, "1e20 per cm³": 317, "1e21 per cm³": 181}, "defects_per_cm3_that_lower_it_by": {"a tenth": 1.2e+19, "half": 3.6e+20}, "with_1e20_defects_per_cm3": {"fall_at_300_K_percent": 34, "added_thermal_resistivity_at_300_K_m_K_per_kW": 1.1, "conductivity_at_300_K_with_part_of_the_scattering_W_per_m_K": {"the change of the bonds alone, as if the guest had no mass": 328}, "other_conductivities_W_per_m_K": {"at 200 K": {"pure": 921, "with_defects": 568}, "at 400 K": {"pure": 317, "with_defects": 224}, "at 600 K": {"pure": 190, "with_defects": 145}, "with boundaries that limit free paths to 20 nm, at 300 K": {"pure": 37.9, "with_defects": 29.4}, "with boundaries that limit free paths to 100 nm, at 300 K": {"pure": 115, "with_defects": 70.9}, "with boundaries that limit free paths to 1000 nm, at 300 K": {"pure": 282, "with_defects": 161}}, "below_which_half_of_the_heat_is_carried_by_relaxation_times_at_300_K": {"frequency_THz": {"pure": 5.7}, "free_path_nm": {"pure": 470}}, "mean_scattering_rates_of_phonons_at_300_K_per_ns": {"2 THz": {"by_the_defects": 0.027, "by_their_bonds_alone": 0.018}, "3 THz": {"by_the_defects": 0.16, "by_their_bonds_alone": 0.11, "in_the_pure_crystal": 9.2}, "4 THz": {"by_the_defects": 0.62, "by_their_bonds_alone": 0.49, "in_the_pure_crystal": 8.1}, "6 THz": {"by_the_defects": 5.2, "by_their_bonds_alone": 5.0, "in_the_pure_crystal": 25}, "8 THz": {"by_the_defects": 55, "by_their_bonds_alone": 43, "in_the_pure_crystal": 28}, "12 THz": {"by_the_defects": 170, "by_their_bonds_alone": 130, "in_the_pure_crystal": 100}}}, "lowest_resonance": {"frequency_THz": 11}, "the_guest's_neighbours": [{"to": "4 C"}, {"to": "6 Si", "distance_Å": 2.31, "stretching_constant_eV_per_Å2": 5.4}], "principal_stiffnesses_against_moving_that_atom_alone_eV_per_Å2": {"B": [11.6, 11.6, 11.6]}}, "HSE06": {"mean_conductivity_at_300_K_without_free_carriers_W_per_m_K": {"pure": 517, "1e17 per cm³": 516, "1e18 per cm³": 512, "1e19 per cm³": 472, "1e20 per cm³": 341, "1e21 per cm³": 193}, "defects_per_cm3_that_lower_it_by": {"a tenth": 1.2e+19, "half": 3.4e+20}, "with_1e20_defects_per_cm3": {"fall_at_300_K_percent": 34, "added_thermal_resistivity_at_300_K_m_K_per_kW": 1.0, "conductivity_at_300_K_with_part_of_the_scattering_W_per_m_K": {"the change of the bonds alone, as if the guest had no mass": 353}, "other_conductivities_W_per_m_K": {"at 200 K": {"pure": 986, "with_defects": 606}, "at 400 K": {"pure": 344, "with_defects": 241}, "at 600 K": {"pure": 207, "with_defects": 157}, "with boundaries that limit free paths to 20 nm, at 300 K": {"pure": 39.1, "with_defects": 30.5}, "with boundaries that limit free paths to 100 nm, at 300 K": {"pure": 121, "with_defects": 74.7}, "with boundaries that limit free paths to 1000 nm, at 300 K": {"pure": 305, "with_defects": 173}}, "below_which_half_of_the_heat_is_carried_by_relaxation_times_at_300_K": {"frequency_THz": {"pure": 5.8}, "free_path_nm": {"pure": 510}}, "mean_scattering_rates_of_phonons_at_300_K_per_ns": {"2 THz": {"by_the_defects": 0.024, "by_their_bonds_alone": 0.014}, "3 THz": {"by_the_defects": 0.14, "by_their_bonds_alone": 0.097, "in_the_pure_crystal": 8.5}, "4 THz": {"by_the_defects": 0.57, "by_their_bonds_alone": 0.44, "in_the_pure_crystal": 7.4}, "6 THz": {"by_the_defects": 5.0, "by_their_bonds_alone": 4.8, "in_the_pure_crystal": 22}, "8 THz": {"by_the_defects": 52, "by_their_bonds_alone": 43, "in_the_pure_crystal": 28}, "12 THz": {"by_the_defects": 160, "by_their_bonds_alone": 120, "in_the_pure_crystal": 91}}}, "lowest_resonance": {"frequency_THz": 12}, "the_guest's_neighbours": [{"to": "4 C"}, {"to": "6 Si", "distance_Å": 2.3, "stretching_constant_eV_per_Å2": 5.9}], "principal_stiffnesses_against_moving_that_atom_alone_eV_per_Å2": {"B": [12.5, 12.5, 12.5]}}, "PBEsol": {"mean_conductivity_at_300_K_without_free_carriers_W_per_m_K": {"pure": 463, "1e17 per cm³": 462, "1e18 per cm³": 458, "1e19 per cm³": 425, "1e20 per cm³": 309, "1e21 per cm³": 172}, "defects_per_cm3_that_lower_it_by": {"a tenth": 1.3e+19, "half": 3.5e+20}, "with_1e20_defects_per_cm3": {"fall_at_300_K_percent": 33, "added_thermal_resistivity_at_300_K_m_K_per_kW": 1.1, "conductivity_at_300_K_with_part_of_the_scattering_W_per_m_K": {"the change of the bonds alone, as if the guest had no mass": 320}, "other_conductivities_W_per_m_K": {"at 200 K": {"pure": 892, "with_defects": 551}, "at 400 K": {"pure": 306, "with_defects": 217}, "at 600 K": {"pure": 182, "with_defects": 140}, "with boundaries that limit free paths to 20 nm, at 300 K": {"pure": 37.5, "with_defects": 29.4}, "with boundaries that limit free paths to 100 nm, at 300 K": {"pure": 113, "with_defects": 71.1}, "with boundaries that limit free paths to 1000 nm, at 300 K": {"pure": 279, "with_defects": 162}}, "below_which_half_of_the_heat_is_carried_by_relaxation_times_at_300_K": {"frequency_THz": {"pure": 5.5}, "free_path_nm": {"pure": 510}}, "mean_scattering_rates_of_phonons_at_300_K_per_ns": {"2 THz": {"by_the_defects": 0.029, "by_their_bonds_alone": 0.018, "in_the_pure_crystal": 2.6}, "3 THz": {"by_the_defects": 0.18, "by_their_bonds_alone": 0.12, "in_the_pure_crystal": 8.7}, "4 THz": {"by_the_defects": 0.71, "by_their_bonds_alone": 0.55, "in_the_pure_crystal": 7.2}, "6 THz": {"by_the_defects": 6.5, "by_their_bonds_alone": 6.3, "in_the_pure_crystal": 25}, "8 THz": {"by_the_defects": 68, "by_their_bonds_alone": 53, "in_the_pure_crystal": 32}, "12 THz": {"by_the_defects": 180, "by_their_bonds_alone": 130, "in_the_pure_crystal": 100}}}, "lowest_resonance": {"frequency_THz": 12}, "the_guest's_neighbours": [{"to": "4 C"}, {"to": "6 Si", "distance_Å": 2.3, "stretching_constant_eV_per_Å2": 5.5}], "principal_stiffnesses_against_moving_that_atom_alone_eV_per_Å2": {"B": [11.6, 11.6, 11.6]}}}, "structure": {"host": {"cell_in_Å": {"r²SCAN": {"a": 4.354}, "HSE06": {"a": 4.344}, "PBEsol": {"a": 4.358}}, "sites_in_r²SCAN": [["Si", "4a", 0.0, 0.0, 0.0], ["C", "4c", 0.25, 0.25, 0.25]], "starting_structure": "a measured one from the Crystallography Open Database"}, "the_guest's_place_in_r²SCAN_as_fractions_of_the_cell": [0.5, 0.0, 0.0], "nearby_atoms_in_r²SCAN_in_Å_from_the_guest_with_x_along_a_and_y_in_the_plane_of_a_and_b": [["B", 0.0, 0.0, 0.0], ["C", -1.01, 1.01, 1.01], ["C", 1.01, -1.01, 1.01], ["C", -1.01, -1.01, -1.01], ["C", 1.01, 1.01, -1.01], ["Si", -2.3, 0.0, 0.0], ["Si", 0.0, 0.0, 2.3], ["Si", 0.0, -2.3, 0.0], ["Si", 0.0, 2.31, 0.0], ["Si", 2.31, 0.0, 0.0], ["Si", 0.0, 0.0, -2.31]]}, "notes": {"on all the methods": ["These values are for this defect alone, spread at random, with no clusters or precipitates. The higher concentrations may be far more than the crystal can dissolve.", "A charged defect comes with free carriers or with other defects that balance its charge, and their own scattering is left out, as is any heat that carriers conduct. For a shallow dopant, the free carriers can scatter more than the dopant does.", "The charge's pull on the ions is included only within the supercell. In 16 tests in r²SCAN, carrying it on to 11 Å by Coulomb's law typically raised the added resistivity by about 10% (from −4 to +21%), so it's probably a little low here, unless other charges screen that pull. The rates at the lowest frequencies typically rose by half, and at most nearly threefold, while some others fell. In 56 more tests it moved the lowest resonance by over 10% in about a tenth, and at most by a factor of two.", "Spin–orbit coupling is left out.", "In r²SCAN, the added resistivity at 1e20 per cm³ changes by 3.5% without the finest mesh of wavevectors, by relaxation times.", "The pure crystal's own force constants and scattering rates were calculated once beforehand, in 93 core-hours, which the runs below leave out.", "VASP prints its BRMIX warning once in a charged cell's first, rough run, since that starts from neutral atoms' density. That one is harmless."]}, "run_times": ["r²SCAN relaxation in VASP, 2 runs (65 to 217 atoms): 284 to 828 s each on 32 vCPUs (AMD EPYC, Intel Xeon).", "r²SCAN relaxation in VASP (65 atoms): 45 s on 16 vCPUs (AMD EPYC).", "r²SCAN force constants in VASP (65 atoms): 349 s on 16 vCPUs (AMD EPYC).", "the change in the force constants, and the supercell's stability, 4 runs: 1 to 2 s each on 4 vCPUs (AMD EPYC).", "r²SCAN force constants in VASP, 3 runs (217 atoms): 881 to 984 s each on 32 vCPUs (AMD EPYC, Intel Xeon).", "the T-matrix, and the Boltzmann equation in phono3py, 3 runs: 266 to 297 s each on 16 vCPUs (Intel Xeon).", "the scattering's phase shifts, for any resonances, 3 runs: 72 to 86 s each on 16 vCPUs (AMD EPYC).", "HSE06 relaxation in VASP (65 atoms): 121 s on 16 vCPUs (Intel Xeon).", "HSE06 force constants in VASP (65 atoms): 749 s on 16 vCPUs (AMD EPYC).", "PBEsol relaxation in VASP (65 atoms): 56 s on 16 vCPUs (AMD EPYC).", "PBEsol force constants in VASP (65 atoms): 152 s on 16 vCPUs (AMD EPYC)."]}